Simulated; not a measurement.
{"formula": "VFeCoRu", "space_group": "Pmmm", "property": "magnetocrystalline anisotropy and orbital moments", "method": {"name": "r²SCAN with spin–orbit coupling, in the projected form, by second variation, summed by tetrahedra", "program": "dft", "known_error": "On 20 ferromagnetic metals in our tests, given their measured structures and orders, it had the measured easy direction for 16 and the anisotropy constant within a factor of two for 10, but another order can reverse its sign. r²SCAN has no unique form for spins that can tilt. On 60 random magnets with small cells, in the DFT code but with smearing, older PAW data and coarser k-meshes, the spin–orbit part in its multicollinear form, which we trust less, differed from the projected form's by a median of 21%, and had the other sign for 6. In the projected form, second variation came within 10% of self-consistent runs for 56 of the 58 of those that had both."}, "notes": ["The anisotropy field is 2K/M, the magnetic hardness is √(K/μ₀M²), and the bound on the energy product is for a coercivity as large as that field.", "The anisotropy is for 0 K, and includes the dipolar energy. We haven't tested the orbital moments against measurements.", "The remaining notes are on the crystal's structure and ground state.", "r²SCAN puts the magnetic metals Cr, Fe and Co too low in energy beside many of their compounds, so one that has been made can seem unstable, most of all where that element is among its competing phases.", "r²SCAN can give a metal moments that are too large, or that the real one lacks, and can choose the wrong order."], "caution": "The crystal's structure or ground state is in some doubt; see the notes after the results.", "structure": {"cell": {"a": 2.96, "b": 4.02, "c": 4.226}, "sites": [["V", "1a", 0, 0, 0], ["Fe", "1g", 0, 0.5, 0.5], ["Co", "1d", 0.5, 0, 0.5], ["Ru", "1f", 0.5, 0.5, 0]], "relaxed_in": "r²SCAN", "starting_structure": "a calculated one from the Alexandria database"}, "values": {"anisotropy_constant_MJ_per_m3": 0.8, "anisotropy_energy_meV_per_magnetic_atom": 0.13, "easy_axis": "b", "hard_axis": "c", "direction_is_clear_of_the_k_point_error": true, "anisotropy_field_T": 1.6, "magnetic_hardness_parameter": 0.77, "bound_on_the_energy_product_kJ_per_m3": 332, "spin_magnetisation_T": 1.29, "orbital_moments_μB": {"spins along b": {"Fe": 0.065, "Co": 0.058, "Ru": 0.005}, "spins along a": {"Fe": 0.06, "Co": 0.063, "Ru": 0.004}}}, "ground_state": {"method": "r²SCAN", "program": "dft", "energy_above_hull_meV_per_atom": 137, "magnetic_order": "ferromagnetic"}, "notes_on_the_results": {"notes": ["Spin–orbit coupling is added to the collinear state by second variation. In r²SCAN the spin moments within atomic spheres are V 0.42, Fe 3.18, Co 1.81, Ru 0.40 μB. The magnetic atoms are taken to be those of Fe and Co.", "The easiest direction is b. Spins along a cost 0.125 meV per magnetic atom more, and along c, the hardest, 0.329. The barrier between the first two is K = 0.80 MJ/m³, to within about 0.03 from the k-points and how they are summed.", "In meV per magnetic atom, the energy along a less that along b is made of +0.118 from spin–orbit coupling in second variation with smearing, +0.004 from removing the smearing and +0.002 from the dipolar fields between the atoms (without a sample's shape). Half the change in each element's spin–orbit energy is V +0.012, Fe +0.048, Co −0.021, Ru +0.080. That splits what two elements cause together equally between them, and would add up to the first part if second order were exact.", "Orbital moments are means over a site's atoms, projected on orthogonalised (Löwdin) atomic orbitals, in second variation, and positive where parallel to the atom's spin.", "The dipolar part is summed over the spin density of the run without spin–orbit coupling. It leaves out each atom's field on itself, taking an atom to be all the points that lie nearest to it. With touching spheres as the atoms, it would be +0.003 meV per magnetic atom, in place of +0.002.", "In its projected form, r²SCAN sees the spin density only along the direction that is being tested, so a tilt of the spins away from that direction has no exchange field.", "The finest k-mesh has 7,056 points. The directions' energies are summed on it by tetrahedra, which have no smearing but converge more slowly with the k-mesh. The density, the spin and orbital moments and the elements' shares have a Gaussian smearing of 0.1 eV. The PAW data and the cutoff, of 561 eV, are the defaults of the DFT code.", "The remaining notes are on the crystal's structure and ground state.", "The crystal's relaxation moved far from the starting structure."]}, "run_times": {"this_property": ["r²SCAN single point (4 atoms, 882 k-points, spin-polarised): 22 s on 4 vCPUs (Intel Xeon).", "NumPy and SciPy, dipolar sum over the spin density: 1 s on 4 vCPUs (Intel Xeon).", "r²SCAN single point with force-theorem magnetic anisotropy, continued from the converged state (4 atoms, 882 k-points, 7,056-point k-mesh for the non-self-consistent bands, spin-polarised): 3.5 min on 4 vCPUs (Intel Xeon).", "Together these used 16 vCPU-minutes."]}}